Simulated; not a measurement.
{"formula": "BaPdGe3", "space_group": "Cmcm", "property": "orbital make-up of the electronic states", "method": {"name": "r²SCAN, with Löwdin's projections of the states", "program": "our DFT code", "known_error": "In our tests on 61 crystals, our DFT code and VASP agreed within 0.05 eV on a centre and 1 point on a share nine times in ten, but another choice of orbitals often changes a share by 10 to 60% of itself, and typically moves a centre by 0.1 eV, or by 0.3 for an early metal's d and 0.7 for a metal's p."}, "notes": ["Our DFT code projects the states on free atoms' orbitals, made orthogonal by Löwdin's method, and our own script averages over energy, so counts and shares are approximate.", "A shell's centre is the mean energy of the middle 80% of its filled states, over all its element's atoms, and its marks are the means around their 10% and 90% points. Its count includes its share of the bonds, so a formally empty shell has one too.", "Energies are from the Fermi level, and states are counted down to −12 eV, or −17 for Ba 5p, Ge 4s and Ge 4p. A shell may have gaps between its marks, so its centre is a mean and needn't be a level. Weight in a distant band can pull a mark far out, and the centre too.", "Densities of states are of both spins, and are converged to about 5%, except beside narrow peaks and in dips. Those at the Fermi level are averaged over about 0.1 eV, so beside a steep edge they take in its tail.", "The rest of the states lies in shells that aren't named, such as most elements' outer s, or in no orbital, as between the atoms. Most metals' empty p shells aren't projected on, so their neighbours' counts and shares take in part of that weight.", "The empty d shell of Ba is projected on for the shares, and not for the counts.", "The d shell of Ba is wide enough to take in part of the neighbours' states, so its weight at the Fermi level can be too high.", "These states are calculated without spin–orbit coupling, which would split Ba 5p."], "caution": "The crystal's structure or ground state is in some doubt; see the notes after the results.", "values": {"filled_shells": {"Ba 5p": {"electrons_per_atom": 5.9, "centre_eV": -13.56, "lower_mark_eV": -13.8, "upper_mark_eV": -12.0}, "Pd 4d": {"electrons_per_atom": 9.3, "centre_eV": -3.58, "lower_mark_eV": -5.0, "upper_mark_eV": -2.1}, "Ge 4s": {"electrons_per_atom": 1.6, "centre_eV": -8.32, "lower_mark_eV": -11.2, "upper_mark_eV": -2.9}, "Ge 4p": {"electrons_per_atom": 2.9, "centre_eV": -3.18, "lower_mark_eV": -8.5, "upper_mark_eV": -0.7}}, "states_at_the_fermi_level_per_eV_per_atom": 0.31, "mean_states_per_eV_per_atom_in_ranges_from_the_fermi_level": {"−1.5 to 0 eV": 0.43, "−0.3 to 0 eV": 0.33, "0 to 0.3 eV": 0.32, "0 to 1.5 eV": 0.32}, "shares_at_the_fermi_level_percent": {"Ge 4p": 59, "Pd 4d": 14, "Ba 5d": 13, "Ge 4s": 8, "the rest": 6}, "states_at_the_fermi_level_per_eV_per_atom_of_its_element": {"Ba 5d": 0.2, "Pd 4d": 0.21, "Ge 4s": 0.044, "Ge 4p": 0.31}}, "structure": {"cell": {"a": 6.482, "b": 10.373, "c": 6.496}, "sites": [["Ba", "4c", 0, 0.2442, 0.25], ["Pd", "4c", 0, 0.6185, 0.25], ["Ge", "4c", 0, 0.8707, 0.25], ["Ge", "8e", 0.2633, 0, 0]], "relaxed_in": "r²SCAN", "starting_structure": "a calculated one from the Alexandria database"}, "ground_state": {"method": "r²SCAN", "program": "our DFT code", "energy_above_hull_meV_per_atom": 24, "magnetic_order": "none"}, "notes_on_the_results": {"notes": ["Within 1.5 eV of the Fermi level the density of states, per eV and atom and averaged over about 0.1 eV, is highest (0.57) at −1.15 eV. Within 1.5 eV of the Fermi level it is lowest (0.28) at +0.50 eV.", "The remaining notes are on the crystal's structure and ground state.", "The crystal lies 24 meV per atom above another structure of this formula, one from the Materials Project in space group I4mm."]}, "run_times": {"this_property": ["Our DFT code, r²SCAN single point with density of states, 2 runs (10 atoms, 294 k-points, 1,440-point k-mesh for the density of states): 27 to 33 s each on 16 vCPUs (AMD EPYC).", "Of these, the runs added for the analysis of the shells (methods run: r²SCAN) used 7.2 vCPU-minutes.", "Of these, the runs added for the analysis of the Fermi level (methods run: r²SCAN) used 8.8 vCPU-minutes.", "A calculation may also rest on runs that weren't added for it."]}}